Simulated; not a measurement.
{"material": "Pm-3m PrMg(110) on I4/mmm TaNi₂(110)", "family": "joints between two conductors", "design": {"substrate": "TaNi2", "film": "PrMg", "fit": 1}, "method": "One abrupt interface between two stoichiometric slabs in vacuum, at 0 K, with the film strained to the substrate. Indices are on the axes of each space group's standard setting. Each crystal was relaxed beforehand in r²SCAN+rVV10 in VASP. The learned potential PET-MAD ranked its faces and endings, and with D3 chose the arrangement, and but for magnetic metals and some other magnets set the film's thinning and inner displacements and each slab's far face, which DFT holds as they are. r²SCAN+rVV10 in our DFT code (PAW, 480 eV, dipole correction) relaxed up to 6 Å on each side of the interface, and the same atoms of each slab alone, for up to three pairs of endings. The values are those of the pair with the highest work of separation less the cost of its two cuts, which is the potential's less what the bare slabs gain in DFT.", "check_against_measurements": {"summary": "The works were compared with published values for 30 pairs. The 6 pairs of solid elements, whose values rest on estimated surface energies, were 0.27 J/m² off (root mean square), but the 24 of a metal on a carbide, nitride or boride, mostly measured as liquid drops and then raised by 28% (the median by which the solid metals' calculated surface energies exceed their liquids' measured surface tensions), were 1.3 J/m² too high on average, and their differences hardly beat predicting none (1.15 against 1.26 J/m²). The work functions of 41 faces, nearly all of elements, were 0.31 eV off, and 0.11 eV too low on average. Works between other compounds, and the distance, are unchecked. About a fifth of the library was added after this comparison: most of its magnets, ordered alloys and semimetals, every crystal of over 24 atoms, and those with Pr, Nd or a noble gas.", "properties": {"work of separation": {"bar": "missed, with an error in a change of 1.18 J/m², against a bar of 0.45 and 1.44 for predicting no change", "least_change_taken_as_resolved": "1.45 J/m²"}, "contact potential": {"bar": "missed, with an error in a change of 0.41 eV, against a bar of 0.30 and 0.82 for predicting no change", "least_change_taken_as_resolved": "0.45 eV"}}}, "warnings": ["The 4f electrons of Pr are held in the core, as for a trivalent atom, by pslibrary's PAW files with an added f projector that was set by agreement with VASP.", "Nothing tests how far the two crystals would react in time, or whether this interface could be grown. Other faces, endings or oxygen contents can give very different values."], "substrate": {"formula": "TaNi2", "space_group": "I4/mmm", "lattice_lengths_A": [3.135, 3.135, 7.807], "face": "(110)", "cells_in_the_ending": 1, "outer_planes_before_relaxing": "TaNi₂, TaNi₂ at 2.2 Å", "on_the_relaxed_bare_face": "each element's outermost atom lies at a depth of 0.0 Å for Ta and 0.1 Å for Ni", "bare_work_function_eV": 4.89}, "film": {"formula": "PrMg", "space_group": "Pm-3m", "lattice_lengths_A": [3.909, 3.909, 3.909], "face": "(110)", "cells_in_the_ending": 1, "outer_planes_before_relaxing": "PrMg, PrMg at 2.8 Å", "on_the_relaxed_bare_face": "each element's outermost atom lies at a depth of 0.0 Å for Mg and 0.2 Å for Pr", "note": "The lattice lengths are the unstrained crystal's, and the bare levels the strained film's.", "bare_work_function_eV": 3.51}, "fit": "4 cells of PrMg(110) on 5 of TaNi₂(110), with [001] along [001], in 86.5 Å² and 130 atoms; the film is strained by +0.2% and −0.2% in the plane and +0.2% along its normal", "values": {"work_of_separation_J_per_m2": 2.85, "shortest_distance_across_A": 2.55, "contact_potential_eV": -1.38}, "standard_errors": {}, "definitions": {"work_of_separation_J_per_m2": "The energy to part the interface into two relaxed slabs, with the film still strained.", "shortest_distance_across_A": "The shortest distance between an atom of the substrate and one of the film.", "contact_potential_eV": "The film's work function less the substrate's, on the bare faces that join."}, "search": ["the learned potential PET-MAD, with D3's dispersion, relaxed 32 placings, and has a work of separation of 3.11 J/m² for this one", "TaNi₂ ends, before relaxing and in one cell of its face, in TaNi₂, TaNi₂ at 2.2 Å", "PrMg ends, before relaxing and in one cell of its face, in PrMg, PrMg at 2.8 Å", "the potential has no spin, and was given La in place of Pr"], "other_endings": [], "bonding": "shortest distance across 2.55 Å (Mg–Ni, the film's atom first); contacts within 1.17 times their covalent radii and 0.7 Å of both atoms' shortest: Mg–Ni 9.2 per nm² at 2.55–2.92 Å, Pr–Ni 9.2 per nm² at 2.71–3.38 Å, Mg–Ta 4.6 per nm² at 2.95–3.09 Å, Pr–Ta 3.5 per nm² at 3.11–3.27 Å", "structure": {"cell_A": [[0.0, 7.807, 0.0], [-11.083, -3.903, 0.0], [0.0, 0.0, 38.4]], "symbols": "Ta Ni Ni Ta Ni Ni Ta Ni Ni Ta Ni Ni Ta Ni Ni Ta Ni Ni Ta Ni Ni Ta Ni Ni Ta Ni Ni Ta Ni Ni Ta Ni Ni Ta Ni Ni Ta Ni Ni Ta Ni Ni Ta Ni Ni Ta Ni Ni Ta Ni Ni Ta Ni Ni Ta Ni Ni Ta Ni Ni Ta Ni Ni Ta Ni Ni Ta Ni Ni Ta Ni Ni Ta Ni Ni Ta Ni Ni Ta Ni Ni Ta Ni Ni Ta Ni Ni Ta Ni Ni Pr Mg Pr Mg Pr Mg Pr Mg Pr Mg Pr Mg Pr Mg Pr Mg Pr Mg Pr Mg Pr Mg Pr Mg Pr Mg Pr Mg Pr Mg Pr Mg Pr Mg Pr Mg Pr Mg Pr Mg", "substrate_atoms": 90, "positions_from_the_learned_potential_A": [[-6.65, 0.0, 6.88], [-6.65, 2.62, 6.94], [-8.87, 1.28, 6.94], [-8.87, -0.0, 9.06], [-8.88, 2.62, 9.04], [-6.66, 1.28, 9.05], [-6.65, -0.0, 11.27], [-6.65, 2.6, 11.27], [-8.87, 1.3, 11.27], [-8.89, 0.01, 13.48], [-8.93, 2.6, 13.48], [-6.71, 1.31, 13.51], [-6.63, 0.01, 15.71], [-6.62, 2.6, 15.78], [-8.84, 1.31, 15.74], [-8.84, 0.03, 17.9], [-8.91, 2.63, 18.0], [-6.65, 1.29, 18.01], [-2.22, 0.0, 6.88], [-2.22, 2.62, 6.94], [-4.43, 1.28, 6.94], [-4.44, -0.0, 9.06], [-4.45, 2.62, 9.04], [-2.23, 1.28, 9.05], [-2.22, -0.0, 11.27], [-2.22, 2.6, 11.27], [-4.43, 1.3, 11.27], [-4.47, 0.0, 13.45], [-4.49, 2.61, 13.43], [-2.27, 1.31, 13.51], [-2.2, 0.01, 15.71], [-2.18, 2.6, 15.77], [-4.4, 1.28, 15.63], [-4.44, -0.05, 17.86], [-4.45, 2.62, 17.76], [-2.24, 1.29, 18.01], [-4.44, 3.9, 6.88], [-4.43, -1.28, 6.94], [-6.65, 5.18, 6.94], [-6.66, 3.9, 9.06], [-6.66, -1.28, 9.04], [-4.45, 5.18, 9.05], [-4.43, 3.9, 11.27], [-4.43, -1.3, 11.27], [-6.65, 5.2, 11.27], [-6.69, 3.9, 13.49], [-6.71, -1.3, 13.51], [-4.49, 5.19, 13.44], [-4.42, 3.88, 15.61], [-4.39, -1.28, 15.6], [-6.62, 5.2, 15.73], [-6.67, 3.9, 17.92], [-6.67, -1.34, 17.93], [-4.45, 5.18, 17.67], [-8.87, 3.9, 6.88], [-8.87, -1.28, 6.94], [-0.0, 1.28, 6.94], [-0.01, -0.0, 9.06], [-0.01, 2.62, 9.04], [-8.88, -2.62, 9.05], [-8.87, 3.9, 11.27], [-8.87, -1.3, 11.27], [-0.0, 1.3, 11.27], [-0.04, 0.01, 13.48], [-0.04, 2.6, 13.48], [-8.92, -2.61, 13.47], [-8.85, 3.88, 15.67], [-8.81, -1.26, 15.64], [-11.04, -2.59, 15.75], [-0.04, 0.02, 17.9], [-11.06, -1.27, 18.0], [-8.88, -2.6, 17.7], [-0.0, 3.9, 6.88], [-0.0, 6.53, 6.94], [-2.22, 5.18, 6.94], [-2.22, 3.9, 9.06], [-2.23, 6.53, 9.04], [-0.01, 5.18, 9.05], [0.0, 3.9, 11.27], [-11.08, 2.6, 11.27], [-2.22, 5.2, 11.27], [-2.24, 3.9, 13.49], [-2.28, 6.51, 13.51], [-0.07, 5.2, 13.46], [-11.07, -0.02, 15.67], [-11.06, 2.64, 15.63], [-2.18, 5.2, 15.74], [-2.22, 3.9, 17.92], [-2.23, 6.47, 17.93], [-0.02, 5.21, 17.7], [-9.98, -2.79, 31.52], [-7.21, 3.06, 31.5], [-7.21, 5.02, 28.77], [-9.97, 3.06, 28.8], [-9.98, -2.79, 25.97], [-7.21, 3.06, 25.97], [-7.16, 4.94, 23.05], [-9.95, 3.05, 23.11], [-9.26, -2.57, 20.34], [-7.61, 2.5, 20.32], [-4.44, 5.01, 31.52], [-1.67, 3.06, 31.5], [-1.66, 5.02, 28.77], [-4.43, 3.06, 28.8], [-4.44, 5.02, 25.97], [-1.67, 3.06, 25.97], [-1.76, 4.95, 23.06], [-4.46, 3.01, 23.36], [-4.44, 5.14, 20.32], [-1.28, 2.5, 20.31], [-9.98, 1.11, 31.52], [-7.21, -0.84, 31.5], [-7.21, 1.11, 28.77], [-9.97, -0.84, 28.8], [-9.98, 1.11, 25.97], [-7.21, -0.84, 25.97], [-7.31, 1.04, 23.29], [-10.04, -0.84, 23.12], [-10.7, 1.33, 20.33], [-6.85, -0.38, 20.26], [-4.44, 1.11, 31.52], [-1.67, 6.97, 31.5], [-1.66, 1.11, 28.77], [-4.43, -0.84, 28.8], [-4.44, 1.11, 25.97], [-1.67, 6.97, 25.97], [-1.59, 1.05, 23.29], [-4.45, -0.64, 22.99], [-4.44, 1.85, 20.38], [-2.03, -0.38, 20.26]], "relaxed_positions_A": [[-6.65, 0.0, 6.88], [-6.65, 2.62, 6.94], [-8.87, 1.28, 6.94], [-8.87, -0.0, 9.06], [-8.88, 2.62, 9.04], [-6.66, 1.28, 9.05], [-6.65, 0.0, 11.27], [-6.65, 2.6, 11.27], [-8.87, 1.3, 11.27], [-8.88, 0.01, 13.48], [-8.9, 2.6, 13.48], [-6.68, 1.31, 13.51], [-6.62, 0.01, 15.72], [-6.61, 2.61, 15.79], [-8.82, 1.31, 15.76], [-8.86, 0.03, 17.93], [-8.9, 2.65, 17.96], [-6.65, 1.29, 17.98], [-2.22, 0.0, 6.88], [-2.22, 2.62, 6.94], [-4.43, 1.28, 6.94], [-4.44, -0.0, 9.06], [-4.45, 2.62, 9.04], [-2.23, 1.28, 9.05], [-2.22, 0.0, 11.27], [-2.22, 2.6, 11.27], [-4.43, 1.3, 11.27], [-4.45, 0.0, 13.47], [-4.47, 2.6, 13.45], [-2.25, 1.31, 13.51], [-2.2, 0.01, 15.72], [-2.17, 2.61, 15.79], [-4.39, 1.29, 15.69], [-4.45, -0.06, 17.92], [-4.46, 2.63, 17.83], [-2.27, 1.29, 17.98], [-4.44, 3.9, 6.88], [-4.43, -1.28, 6.94], [-6.65, 5.18, 6.94], [-6.66, 3.9, 9.06], [-6.66, -1.28, 9.04], [-4.45, 5.18, 9.05], [-4.43, 3.9, 11.27], [-4.43, -1.3, 11.27], [-6.65, 5.2, 11.27], [-6.67, 3.9, 13.49], [-6.68, -1.3, 13.5], [-4.47, 5.2, 13.46], [-4.41, 3.88, 15.64], [-4.39, -1.27, 15.64], [-6.59, 5.19, 15.73], [-6.67, 3.93, 17.94], [-6.69, -1.33, 17.86], [-4.46, 5.2, 17.7], [-8.87, 3.9, 6.88], [-8.87, -1.28, 6.94], [-0.0, 1.28, 6.94], [-0.01, -0.0, 9.06], [-0.01, 2.62, 9.04], [-8.88, -2.62, 9.05], [-8.87, 3.9, 11.27], [-8.87, -1.3, 11.27], [0.0, 1.3, 11.27], [-0.02, 0.01, 13.48], [-0.03, 2.6, 13.48], [-8.9, -2.6, 13.48], [-8.85, 3.9, 15.68], [-8.8, -1.26, 15.67], [-11.03, -2.59, 15.76], [-0.04, 0.03, 17.94], [-11.09, -1.25, 17.95], [-8.9, -2.58, 17.72], [-0.0, 3.9, 6.88], [-0.0, 6.53, 6.94], [-2.22, 5.18, 6.94], [-2.22, 3.9, 9.06], [-2.23, 6.53, 9.04], [-0.01, 5.18, 9.05], [0.0, 3.9, 11.27], [-11.08, 2.6, 11.27], [-2.22, 5.2, 11.27], [-2.23, 3.9, 13.49], [-2.25, 6.51, 13.5], [-0.03, 5.21, 13.47], [-11.05, -0.01, 15.68], [-11.06, 2.65, 15.67], [-2.17, 5.18, 15.72], [-2.23, 3.93, 17.93], [-2.23, 6.48, 17.86], [-0.02, 5.23, 17.73], [-10.0, -2.82, 31.54], [-7.23, 3.03, 31.52], [-7.23, 4.99, 28.79], [-10.0, 3.04, 28.82], [-10.0, -2.82, 25.98], [-7.23, 3.04, 25.98], [-7.2, 4.9, 23.14], [-9.99, 3.03, 23.18], [-9.33, -2.69, 20.4], [-7.59, 2.41, 20.29], [-4.46, 4.99, 31.54], [-1.69, 3.03, 31.52], [-1.69, 4.99, 28.79], [-4.46, 3.04, 28.82], [-4.46, 4.99, 25.98], [-1.69, 3.04, 25.98], [-1.74, 4.9, 23.15], [-4.47, 3.05, 23.39], [-4.45, 5.08, 20.41], [-1.3, 2.41, 20.29], [-10.0, 1.08, 31.54], [-7.23, -0.87, 31.52], [-7.23, 1.09, 28.79], [-10.0, -0.87, 28.82], [-10.0, 1.09, 25.98], [-7.23, -0.87, 25.98], [-7.29, 1.05, 23.26], [-10.03, -0.87, 23.18], [-10.65, 1.22, 20.4], [-6.9, -0.5, 20.27], [-4.46, 1.08, 31.54], [-1.69, 6.94, 31.52], [-1.69, 1.09, 28.79], [-4.46, -0.87, 28.82], [-4.46, 1.09, 25.98], [-1.69, 6.94, 25.98], [-1.65, 1.06, 23.26], [-4.47, -0.77, 23.13], [-4.44, 1.65, 20.52], [-2.01, -0.5, 20.26]], "largest_force_eV_per_A": 0.045}, "run_times": ["structure search with the learned potential PET-MAD and D3 (130 atoms): 277 s on 16 vCPUs (AMD EPYC).", "r²SCAN+rVV10 relaxation of a slab in our DFT code, 3 runs (40 to 130 atoms): 51 to 265 s each on 16 vCPUs (AMD EPYC, Intel Xeon).", "r²SCAN+rVV10 single point of a slab in our DFT code, 3 runs (40 to 130 atoms): 20 to 352 s each on 16 vCPUs (AMD EPYC)."]}